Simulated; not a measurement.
{"formula": "Cs2CuCdBr6", "space_group": "I4/mmm", "property": "magnetic ground state among collinear orders", "method": {"name": "r²SCAN+U+rVV10 (U = 3 eV on Cu)", "program": "dft", "known_error": "It can choose the wrong order, or give one to a crystal that really has none, and on three antiferromagnets of divalent Cu in our tests, r²SCAN with a U made the strongest coupling 1.3 to 1.9 times the measured one. Its competing phases and elements may have used any of our builds. Put on one zero, their energies agreed within 0.13 meV per atom in nine of ten, but about one magnetic run in fifty ended in another state."}, "notes": ["The moments are spins alone, and a site's is that within a sphere whose radius is about 0.4 of its atom's shortest bond.", "A label such as Br2 counts that element's sites, in the structure's order.", "In our tests on five chlorides and bromides, the gap in r²SCAN with a U was up to 1.5 eV too narrow."], "caution": "Some of these results are doubtful; see the notes after them.", "structure": {"cell": {"a": 7.518, "c": 11.133}, "sites": [["Cs", "4d", 0, 0.5, 0.25], ["Cu", "2a", 0, 0, 0], ["Cd", "2b", 0, 0, 0.5], ["Br", "4e", 0, 0, 0.268], ["Br", "8h", 0.2305, 0.2305, 0]], "relaxed_in": "r²SCAN+U+rVV10 (U = 3 eV on Cu)", "starting_structure": "a calculated one from the Alexandria database"}, "values": {"magnetic_order": "antiferromagnetic", "kind_of_order_is_decided_in_this_method": true, "net_moment_μB_per_formula_unit": 0.0, "site_moments_μB": {"Cu": [0.44, -0.44], "Br2": [0.07, -0.07]}, "list_of_orders": [{"order": "spins opposed in half of the Cu–Cu pairs at 7.52 Å and half at 7.70 Å", "energy_meV_per_magnetic_atom": -4.3}, {"order": "the ground state's order (spins opposed in all of the Cu–Cu pairs at 7.52 Å and half at 7.70 Å)", "energy_meV_per_magnetic_atom": -4.0}, {"order": "parallel spins", "energy_meV_per_magnetic_atom": 0}, {"order": "spins opposed in none of the Cu–Cu pairs at 7.52 Å and all at 7.70 Å", "energy_meV_per_magnetic_atom": 4.3}]}, "ground_state": {"method": "r²SCAN+U+rVV10", "program": "dft", "energy_above_hull_meV_per_atom": 23}, "notes_on_the_results": {"notes": ["By their coarse meshes of k-points, the list's energies can be several meV off.", "Spins are opposed in all of the Cu–Cu pairs at 7.52 Å and in half at 7.70 Å. The spins form alternating (110) layers, 5.3 Å apart. With its spins parallel, the net moment is 1.00 μB per formula unit, which counts the spin outside the spheres too.", "This is the lowest state found from five collinear starts. The list's distances and energies, per Cu, are from rougher runs with fewer k-points, on the structure relaxed from parallel spins. With the full k-points, and relaxed only where that promised a gain, this state lies 3.8 meV per Cu below parallel spins. Relaxing this order promised next to no gain, so its structure is the one to which the parallel start relaxed. The order that is lowest in the list has no final run to set against this one, so the pattern of the opposed spins is in doubt. The list leaves out the state without moments, which lies at +185.", "The electrons with a U may settle in several states, and this is the lowest that a search found in this cell."]}}